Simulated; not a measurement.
{"formula": "Sr5Ta4O15", "space_group": "P-3m1", "property": "electric field gradients and quadrupole couplings", "method": {"name": "r²SCAN", "program": "dft", "known_error": "In our tests on 74 crystals, 83 quadrupole couplings of various elements lay typically 10% from the measured ones, and within 25% four times in five, though small ones can be far off."}, "notes": ["The gradients are for atoms at rest. Vzz is the tensor's principal value of largest size. A coupling is the size of eQVzz/h, for the isotope's tabulated quadrupole moment Q (Stone, IAEA, INDC(NDS)-0833, 2021). A site's number counts its element's sites in the structure's order.", "Spin–orbit coupling is left out, which can move the gradients at and beside Ta. In our tests it moved some heavy elements' by next to nothing, and Bi's in Bi₂Se₃ by over half.", "The remaining notes are on the crystal's structure and ground state.", "In a wide-gap oxide of Ti, V, Nb, Ta, Mo or W, the gap in r²SCAN is typically 0 to 15% below the measured edge of absorption, by our tests.", "With spin–orbit coupling a gap in r²SCAN is usually too narrow, so it needn't be nearer the real one than the gap without."], "caution": "The crystal's structure or ground state is in some doubt; see the notes after the results.", "structure": {"cell": {"a": 5.661, "c": 11.538}, "sites": [["Sr", "1a", 0, 0, 0], ["Sr", "2d", "1/3", "2/3", 0.2219], ["Sr", "2d", "1/3", "2/3", 0.5598], ["Ta", "2c", 0, 0, 0.3179], ["Ta", "2d", "1/3", "2/3", 0.8952], ["O", "3e", 0.5, 0, 0], ["O", "6i", 0.1651, 0.8349, 0.8074], ["O", "6i", 0.1687, 0.8313, 0.3908]], "relaxed_in": "r²SCAN", "starting_structure": "a calculated one from the Materials Project"}, "values": {"sites": {"Sr1": {"Vzz_1e21_V_per_m2": -2.48, "asymmetry": 0.0, "isotope": "87Sr", "quadrupole_coupling_size_MHz": 18.3, "highest_NQR_line_MHz": 3.05}, "Sr2": {"Vzz_1e21_V_per_m2": -3.12, "asymmetry": 0.0, "isotope": "87Sr", "quadrupole_coupling_size_MHz": 23.0, "highest_NQR_line_MHz": 3.83}, "Sr3": {"Vzz_1e21_V_per_m2": -0.91, "asymmetry": 0.0, "isotope": "87Sr", "quadrupole_coupling_size_MHz": 6.74, "highest_NQR_line_MHz": 1.12}, "Ta1": {"Vzz_1e21_V_per_m2": 19.2, "asymmetry": 0.0, "isotope": "181Ta", "quadrupole_coupling_size_MHz": 1471, "highest_NQR_line_MHz": 315}, "Ta2": {"Vzz_1e21_V_per_m2": 8.71, "asymmetry": 0.0, "isotope": "181Ta", "quadrupole_coupling_size_MHz": 668, "highest_NQR_line_MHz": 143}, "O1": {"Vzz_1e21_V_per_m2": 1.97, "asymmetry": 0.19, "Vzz_axis": "at 14° to its shortest bond (to Ta)", "isotope": "17O", "quadrupole_coupling_size_MHz": 1.22, "highest_NQR_line_MHz": 0.363}, "O2": {"Vzz_1e21_V_per_m2": 1.32, "asymmetry": 0.0, "Vzz_axis": "towards a neighbouring Ta", "isotope": "17O", "quadrupole_coupling_size_MHz": 0.816, "highest_NQR_line_MHz": 0.245}, "O3": {"Vzz_1e21_V_per_m2": -2.24, "asymmetry": 0.45, "Vzz_axis": "at 32° to its shortest bond (to Ta)", "isotope": "17O", "quadrupole_coupling_size_MHz": 1.39, "highest_NQR_line_MHz": 0.402}}}, "ground_state": {"method": "r²SCAN", "program": "dft", "energy_above_hull_meV_per_atom": 14, "magnetic_order": "none"}, "notes_on_the_results": {"notes": ["By Löwdin's projections, O1's p orbital along the axis of Vzz holds 1.63 electrons, and the two across it 1.69 each on average; O2's p orbital along the axis of Vzz holds 1.63 electrons, and the two across it 1.68 each on average; O3's p orbital along the axis of Vzz holds 1.65 electrons, and the two across it 1.63 each on average. These counts move charge from anions to cations, so they compare only between sites with like neighbours, and to about 0.03 electron. In our tests an imbalance of under 0.2 electron followed the gradient poorly.", "The remaining notes are on the crystal's structure and ground state.", "The crystal lies 14 meV per atom above another structure of this formula, one from the Materials Project in space group P-3c1."]}, "run_times": {"this_property": ["r²SCAN single point with electric field gradients (24 atoms, 196 k-points): 10 s on 16 vCPUs (AMD EPYC).", "r²SCAN single point (24 atoms, 196 k-points): 10 s on 16 vCPUs (AMD EPYC).", "Together these used 5.3 vCPU-minutes."]}}